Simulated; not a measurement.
{"formula": "In3AlAs4", "space_group": "P-43m", "property": "point defect", "of": {"defect": "Sn on In's site"}, "method": {"name": "r²SCAN+rVV10 supercell at one k-point, searched from several starting structures in PBEsol, corrected for its size, and set against HSE06's band edges, with the energies of the states that are stable or nearly so from a larger supercell of 96 atoms", "program": "VASP 6.6.1, with our DFT code for the band edges and the permittivity, and pydefect 0.10.1 for the correction", "known_error": "Twenty donors' levels were 0.15 eV from measured ones on average, but the seven deeper than 0.1 eV were 0.4 off and the worst 1.4; formation energies were 0.5 eV off for Schottky and Frenkel pairs, nearly all in halides, and a like calculation of neutral oxygen vacancies was 0.8 eV off; those tests had no larger supercell."}, "notes": ["Charges from +1 to −1 were calculated, in a supercell of 48 atoms whose images lie 10.3 Å apart. There, at one mean-value k-point, away from Γ, VASP relaxed ten defect structures with PBEsol, and then, with r²SCAN+rVV10, the best at each charge that the defect held. A relaxation stops, often at its first step in the second functional, once it is predicted to gain under 4 meV more in the first or 8 meV in the second, and that gain is counted. One that runs out of steps may have up to 50 meV left. The size correction (after Kumagai and Oba) uses a static permittivity of 13.6.", "A DX centre isn't ruled out, since the search has missed that deep state of charge −1 in other such donors. Only the nearest neighbours are listed, so longer bonds may be left out."], "caution": "Some of these results are doubtful; see the notes after them.", "structure": {"cell": {"a": 5.972}, "sites": [["In", "3c", 0, 0.5, 0.5], ["Al", "1a", 0, 0, 0], ["As", "4e", 0.2391, 0.2391, 0.2391]], "relaxed_in": "r²SCAN+rVV10", "starting_structure": "an ordered model of a disordered alloy, made by putting other elements into a structure from the Materials Project or the Crystallography Open Database and relaxing it with the learned potential PET-OMat"}, "values": {"host_band_gap_eV": 1.03, "stable_charges": [1, 0], "further_charges_may_be_stable": true, "transition_levels": [{"charges": "+1/0", "above_valence_band_eV": 1.03, "below_conduction_band_eV": 0.01, "kind": "shallow donor"}], "formation_energy_with_fermi_level_at_valence_band_top_eV": {"+1": -0.63, "0": 0.4}, "formation_energy_with_fermi_level_in_mid_gap_eV": -0.11, "growth_for_these_energies": {"favours_the_defect": "most", "chemical_potentials_from_elements_at_0_K_eV": {"Sn": 0.0, "In": -0.54}, "in_equilibrium_with": ["the phases into which the crystal would decompose, in its place", "solid InAlAs₂ from Alexandria", "solid SnAs from the Materials Project"]}}, "ground_state": {"method": "r²SCAN+rVV10", "program": "our DFT code", "energy_above_hull_meV_per_atom": 8, "magnetic_order": "none"}, "notes_on_the_results": {"notes": ["Aligned by the mean electrostatic potential, HSE06's valence-band top lies 0.16 eV below r²SCAN+rVV10's, and its conduction-band bottom 0.13 eV above r²SCAN+rVV10's, whose gap is 0.74 eV with the supercell's settings. Unless it is said below, a deep level stays put while those edges move, so its depth changes by that edge's shift.", "With r²SCAN+rVV10, VASP also relaxed the states that are stable or nearly so in a larger supercell, of 96 atoms whose images lie 14.6 Å apart, and corrected them likewise. That changed their energies by +0.01 eV at +1. The results include those changes, while the structures and any other state's energy are the first cell's. Counting from the valence-band top, the first cell alone gave (+1/0) shallow, under 0.01 eV from the conduction-band bottom by a hydrogen-like model.", "The level (+1/0) is shallow: no deeper state of its electron was found by a search that began in PBEsol, and a hydrogen-like model with a calculated band mass of 0.076 free-electron masses binds it by under 0.01 eV.", "At a charge of +1, it has 4 As at 2.62 Å, where In had 4 As at 2.63 Å.", "These energies put the crystal 8 meV per atom above its competing phases of other formulas, which is within the functional's error, so it is taken as level with them, which narrows the chemical potentials' range or fixes them.", "With the Fermi level at the valence-band top, the formation energy is 2.86 eV at a charge of −1. By these runs that charge is never stable, and in a larger cell the defect may not keep it.", "With the Fermi level less than 0.63 eV above the valence-band top its energy is below zero, so it would form until it had pushed the Fermi level back.", "The remaining notes are on the crystal's structure and ground state.", "At its size, the gap in r²SCAN+rVV10 is typically 20 to 40% too narrow, by our tests, and can be under half the real one."]}, "run_times": {"this_property": ["Our DFT code, r²SCAN single point, 2 runs (8 atoms): 5 s (54 k-points) and 7 s (256 k-points) on 4 vCPUs (AMD EPYC).", "Our DFT code, r²SCAN single point with band energies, 3 runs (8 atoms): from 3 s (5×5×5 k-mesh, bands at 4 k-points) to 12 s (108 k-points, bands at 51 k-points) on 4 vCPUs (AMD EPYC), summing to 20 s.", "Our DFT code, HSE06 single point (8 atoms, 5×5×5 k-mesh): 27 s on 16 vCPUs (AMD EPYC).", "Our DFT code, r²SCAN DFPT Γ-point phonons, permittivity and Born charges with their ground state (8 atoms, 256 k-points, 256-point k-mesh for the density and further k-points of its own for the field's response): 51 s on 16 vCPUs (AMD EPYC).", "pydefect, finite-size charge corrections, 10 runs: 2 to 3 s each on 4 vCPUs (AMD EPYC), summing to 21 s.", "Its runs, timed or not, include those on the perfect crystal, and any on an element, but not those behind its hull of competing phases."]}}